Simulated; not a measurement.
{"formula": "Fe3Ta2Se8", "space_group": "Pbam", "property": "relaxed structure and formation energy", "method": {"name": "r²SCAN", "program": "dft", "known_error": "On magnetic metals in our tests, it missed measured formation enthalpies by 0.08 eV per atom and volumes by 2% on average. Its competing phases and elements may have used any of our builds. Put on one zero, their energies agreed within 0.13 meV per atom in nine of ten, but about one magnetic run in fifty ended in another state."}, "notes": ["The values with spin–orbit coupling rest on a further run, with no atom moved and the spins started along c. All the others leave it out.", "The hull is built from a list of measured and predicted phases of these elements, in the same method. Most of those were relaxed by a learned potential and then loosely by DFT, which in a few left the potential's cell as it was.", "In our tests the cohesive energies of 22 transition metals missed by 0.4 eV per atom on average, and a compound carries its elements' errors in proportion.", "The states at the Fermi level are averaged over about 0.1 eV.", "A label such as Fe1 counts that element's sites, in the structure's order.", "The formation energy is relative to ferromagnetic bcc Fe, bcc Ta and trigonal Se.", "Our list of phases has no other structure of this formula, so none was compared.", "Without a U, r²SCAN can turn an insulating sulfide or selenide with moments into a metal, as r²SCAN did GaV₄S₈ in our tests, though most such metals had no gap in HSE06 either.", "r²SCAN can give a metal moments that are too large, or that the real one lacks, and can choose the wrong order."], "structure": {"cell": {"a": 10.949, "b": 15.223, "c": 3.44}, "sites": [["Fe", "2a", 0, 0, 0], ["Fe", "4g", 0.1448, 0.2766, 0], ["Ta", "4h", 0.1965, 0.8738, 0.5], ["Se", "4g", 0.0203, 0.8441, 0], ["Se", "4g", 0.217, 1.0013, 0], ["Se", "4h", 0.068, 0.3725, 0.5], ["Se", "4h", 0.2328, 0.7083, 0.5]], "relaxed_in": "r²SCAN", "before_relaxation": {"source": "a guess, made by putting other elements into another crystal's structure, and relaxing or resizing it with learned potentials", "space_group": "Pbam", "cell": {"a": 11.155, "b": 15.366, "c": 3.439}, "sites": [["Fe", "2a", 0, 0, 0], ["Fe", "4g", 0.149, 0.2698, 0], ["Ta", "4h", 0.1905, 0.8728, 0.5], ["Se", "4g", 0.0179, 0.8451, 0], ["Se", "4g", 0.2122, 0.9982, 0], ["Se", "4h", 0.0772, 0.3684, 0.5], ["Se", "4h", 0.225, 0.7073, 0.5]]}}, "values": {"formation_energy_eV_per_atom": -0.602, "energy_above_hull_meV_per_atom": 57, "cohesive_energy_eV_per_atom": 4.46, "band_gap_eV": 0.0, "states_at_fermi_level_per_eV_per_atom": 0.18, "unenhanced_sommerfeld_coefficient_mJ_per_K2_per_mol_of_atoms": 0.43, "density_g_per_cm3": 6.73, "volume_Å3_per_atom": 22.05, "magnetic_order": "ferromagnetic", "kind_of_order_is_decided_in_this_method": true, "net_moment_μB_per_formula_unit": 6.2, "formation_energy_with_spin_orbit_eV_per_atom": -0.601, "band_gap_with_spin_orbit_eV": 0.0, "states_at_fermi_level_with_spin_orbit_per_eV_per_atom": 0.18, "dimensions_of_bonding": 3, "is_polar": false, "nearest_neighbours_Å": {"Fe–Se": 2.38, "Ta–Se": 2.55}, "neighbours": {"Fe1": "4 Se at 2.38 Å [FeSe₄ square, angles 85 to 95°]", "Fe2": "5 Se (2 at 2.41, 2 at 2.42 and 1 at 2.58 Å) and 2 Ta at 2.86 Å", "Ta": "6 Se at 2.55 to 2.62 Å, 2 Fe at 2.86 Å and 2 Ta at 3.44 Å [TaSe₆ trigonal prism; 2 more Fe at 3.36 Å]", "Se1": "2 Fe at 2.38 and 2.58 Å and 2 Ta at 2.62 Å", "Se2": "1 Fe at 2.38 Å and 2 Ta at 2.60 Å", "Se3 and Se4": "2 Fe at 2.41 to 2.42 Å and 1 Ta at 2.55 to 2.58 Å"}, "shortest_distances_of_other_pairs_Å": {"Fe–Fe": 3.44}, "lowest_mixture_of_other_formulas": [{"formula": "Fe4Se5", "space_group": "P4/n", "share_of_atoms": 0.519, "formation_energy_eV_per_atom": -0.429, "structure_is_from": "our own calculations"}, {"formula": "TaSe2", "space_group": "R3m", "share_of_atoms": 0.404, "formation_energy_eV_per_atom": -0.939, "structure_is_from": "the Materials Project"}, {"formula": "TaSe3", "space_group": "P2_1/m", "share_of_atoms": 0.077, "formation_energy_eV_per_atom": -0.749, "structure_is_from": "the Materials Project"}], "energy_above_that_mixture_meV_per_atom": 57}, "notes_on_the_results": {"notes": ["DFT reaches this structure both by itself and after a learned potential has taken the relaxation's first steps. No distortion of lower symmetry was looked for, except any that an order of spins or orbitals brings, so the crystal may be unstable against one.", "Through its 4 Se, Fe1 shares edges with 4 Ta, and corners with 2 Fe (Fe–Se–Fe 130°). Through its 5 Se, Fe2 shares edges with 2 Fe and 2 Ta, and corners with 1 Fe (Fe–Se–Fe 130°) and 2 Ta. Through its 6 Se, Ta shares edges with 4 Fe and 2 Ta, and corners with 2 Fe."]}, "run_times": {"relaxation_and_ground_state": ["The learned potential PET-OMat, first guess at the structure, which DFT may not use (26 atoms): 13 s on 4 vCPUs (AMD EPYC).", "r²SCAN single point (26 atoms, 20 k-points, spin-polarised): 2.2 min on 4 vCPUs (AMD EPYC).", "r²SCAN single point, 3 runs (spin-polarised, light settings): from 54 s (26 atoms, 60 k-points) to 1.9 min (52 atoms, 36 k-points) on 16 vCPUs (AMD EPYC), summing to 3.9 min.", "r²SCAN relaxation, 3 runs (spin-polarised): from 41 s (26 atoms, 28 k-points, 6 steps) to 4.0 min (104 atoms, 12 k-points, 5 steps) on 16 vCPUs, summing to 5.8 min.", "r²SCAN single point (26 atoms, 20 k-points, spin-polarised): 46 s on 4 vCPUs (AMD EPYC).", "r²SCAN single point, 19 runs: from 12 s (26 atoms, 60 k-points, light settings) to 6.4 min (104 atoms, 48 k-points, spin-polarised) on 16 vCPUs, summing to 24 min.", "r²SCAN single point with band energies, 3 runs (26 atoms, 192 k-points, spin-polarised): from 74 s (bands at 6 k-points) to 2.3 min (bands at 100 k-points) on 16 vCPUs, summing to 4.8 min.", "r²SCAN single point with density of states (26 atoms, 42 k-points, 336-point k-mesh for the density of states, spin-polarised): 56 s on 16 vCPUs (AMD EPYC).", "r²SCAN+SOC single point with density of states (26 atoms, 42 k-points, 336-point k-mesh for the density of states): 3.4 min on 16 vCPUs (AMD EPYC).", "Together these used 12 vCPU-hours."]}}